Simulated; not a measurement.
{"property": "hyperfine couplings of a paramagnetic defect, as ESR and ENDOR would see them", "host": "monoclinic HfO₂", "formula": "HfO2", "defect": "Sc on a site of Hf", "symbol": "Sc_Hf", "charge": 0, "spin_S": "1/2", "method": "Every coupling is calculated by DFT, and not measured, in the plane-wave PAW program VASP 6.6.1 (a patched build), with the tensors as in Szász, Hornos, Marsman and Gali (Phys. Rev. B 88, 075202). Each is under its method's name: the screened hybrid HSE06; DD-PBE0, an unscreened hybrid with a share of 1/ε∞ = 0.22 of exact exchange (with ε∞ from r²SCAN in our DFT code); the meta-GGA r²SCAN; or the GGA PBEsol. With less exact exchange a trapped carrier tends to spread further. The cell has 144 sites, on r²SCAN's lattice from our DFT code, with the Γ point alone, a cutoff of 400 eV and the PAW files Hf_sv, O and Sc_sv. The starting structure and the spin came from an earlier search over sites, shapes and spins, in r²SCAN and HSE06 in our DFT code. HSE06 relaxed it at that spin, aiming at forces under 0.05 eV/Å. Each method was then made self-consistent at that one structure and spin, from HSE06's orbitals. The contact term includes VASP's perturbative term for the core's polarisation at O and Sc, which VASP finds with a GGA's potential in every method. It leaves out the frozen core's polarisation at Hf. No quadrupole coupling is given for Hf, as the field gradient there depends too much on the PAW file or on spin–orbit coupling. The calculation is scalar-relativistic, with no spin–orbit coupling, and so has no g shift and no orbital term. It has no vibrations either. Nuclear spins, moments and abundances are from EasySpin's table, after Stone (IAEA INDC(NDS)-0658 and 0650).", "lab_check": "For nuclei other than transition-metal guests' own, the method passed its check against 73 measured couplings of 45 centres: HSE06's median error in a coupling's size was 7%, with 65 within 30%. DD-PBE0's was 7%, r²SCAN's 10% and PBEsol's 19%. HSE06's median error in 16 measured quadrupole couplings' sizes was 8%, and 58 of 71 centres had the point group of their source's model. Signs weren't checked, and many of the measured values were read from abstracts or from others' tables. Another 8 measured centres have no finished calculation.", "known_error": "In tests in HSE06 on a few centres, the largest coupling of the atom with the most spin changed by up to 7% in a cell twice as large (5 centres, in SiC, AlN, Si₃N₄ and HfO₂), by up to 3% with a higher cutoff and finer grids (9 centres), and by under 1% when relaxed further (10). In the first two of those tests, weaker couplings changed by up to 11% and 6%. All of those were at the Γ point. For five more centres in smaller cells of InGaZnO₄, In₂O₃ and ZnO, three of them at a mean-value point, the higher cutoff and finer grids changed none by over 4%. In narrower gaps the spin reaches further, and the errors are larger: for Se⁺ in Si, in PBEsol, 512 sites on a mesh changed the nearest Si's coupling by about 20%, and a weaker one by over a factor of two. Each PAW file was tested on a few small radicals or free ions, against all-electron X2C in PySCF in the same functional, with the coupling's operator by our own code. Each isotope below has VASP's error in a for the worst test with s-like spin, and for the worst with pure p or d spin, whose a comes from polarisation alone, where there was such a test. Those errors are percentages of the all-electron HSE06 value, and a positive one lies on the side away from zero. With p or d spin, much of r²SCAN's and PBEsol's difference from HSE06 in a is this error in the core's treatment, so b and the atoms' spins compare the functionals more fairly. The field gradients weren't tested in that way. Quadrupole couplings of B, Zn, Ga, Ge and In may be somewhat off. Searching 61 defects again, with three times the random moves, found a lower state at 7 of their 183 stable charges (4%).", "definitions": "Couplings are for H = S·A·I, with the state's whole spin S, and include the sign of the isotope's magnetic moment. The isotropic part a is the contact term. The axial part b is half of the dipolar principal value of largest size, so an axial tensor has a + 2b along its axis and a − b across it. At g = 2, 28.0 MHz splits a line by 1 mT. Vzz is the electric field gradient's principal value of largest size, and η is |Vxx − Vyy|/|Vzz|. In the methods other than HSE06, b and Vzz are from the principal values whose axes lie nearest to HSE06's. An atom's spin is the net spin, in electrons, of all the space that is nearer to it than to any other atom, so a vacancy's is shared among its neighbours. The parts by angular momentum are those within its PAW sphere, which misses much of a diffuse orbital and can take in some of a neighbour's. Places are in Å from the defect's middle. They and the axes are in the Cartesian frame of the primitive cell below. A small v is a vacancy.", "notes": ["The search met a lower state, at this charge or another, in which the host had rearranged further or another defect had formed. That state wasn't taken as a start."], "structure_in_HSE06": {"in_words": "One Sc lies on a 7-fold site of Hf, with 7 O at 2.05 to 2.33 Å.", "atoms_as_element_x_y_z_spin": ["Sc 0.00 0.00 0.00 -0.01", "O -1.81 -0.96 -0.20 0.03", "O 0.63 -1.40 1.49 0.00", "O -0.82 0.80 -1.81 0.03", "O 1.06 -1.48 -1.16 0.00", "O 1.55 1.23 -0.94 0.00", "O -1.31 1.58 0.78 0.82", "O 1.05 1.18 1.71 0.00"]}, "spin_on_all_atoms_by_element": {"HSE06": {"Hf": -0.03, "O": 1.04, "Sc": -0.01}, "DD-PBE0": {"Hf": -0.03, "O": 1.04, "Sc": -0.01}, "r²SCAN": {"Hf": -0.04, "O": 1.05, "Sc": -0.01}, "PBEsol": {"Hf": -0.04, "O": 1.05, "Sc": -0.01}}, "isotopes": {"⁴⁵Sc": {"I": "7/2", "γ/2π_MHz/T": 10.359, "Q_barn": -0.22, "natural_abundance_percent": 100.0, "tests_on_radicals": {"with pure d spin": {"all_electron_a_in_HSE06_MHz": -230, "VASP's_error_percent": {"HSE06": 3, "r²SCAN": -24, "PBEsol": 4}}, "with s-like spin": {"all_electron_a_in_HSE06_MHz": 1569, "VASP's_error_percent": {"HSE06": -4, "r²SCAN": 1, "PBEsol": -4}}, "VASP's_error_in_b_in_HSE06_percent": 13}}, "¹⁷O": {"I": "5/2", "γ/2π_MHz/T": -5.774, "Q_barn": -0.0256, "natural_abundance_percent": 0.038, "tests_on_radicals": {"with s-like spin": {"all_electron_a_in_HSE06_MHz": -275, "VASP's_error_percent": {"HSE06": 3, "r²SCAN": 15, "PBEsol": 6}}, "with pure p spin": {"all_electron_a_in_HSE06_MHz": -58.8, "VASP's_error_percent": {"HSE06": 5, "r²SCAN": 69, "PBEsol": 19}}, "VASP's_error_in_b_in_HSE06_percent": 2}}, "¹⁷⁷Hf": {"I": "7/2", "γ/2π_MHz/T": 1.728, "Q_barn": 3.37, "natural_abundance_percent": 18.6, "tests_on_radicals": {"with pure d spin": "none", "with s-like spin": {"all_electron_a_in_HSE06_MHz": 511, "VASP's_error_percent": {"HSE06": 10, "r²SCAN": 10, "PBEsol": 12}}, "VASP's_error_in_b_in_HSE06_percent": -7}}}, "about_the_shells": "No symmetry was imposed on the runs. The approximate point group has those of the crystal's operations that keep the nearby atoms within 0.07 Å (0.2 Å in a flexible network, if its bonds match), and the main spins and their couplings within 15%, in HSE06 or on a mesh if one was run. Spins and tensors are averaged over it, since the supercell and its k-point often have less symmetry than the defect. Where they split like nuclei by more than that, the group found is too low. A shell is the nuclei of one element that lie about as far from the defect's middle and whose principal values match within about 5% of the largest, by symmetry or by chance. Its values are their mean, and its place, neighbours and axis are those of one of them. Only the defect's own atoms, those with the most spin and the most strongly coupled are given, and none that lies nearly as close to the defect's image in the next cell. The values are for one frozen structure, whose spin can be gathered on fewer atoms than ESR finds. A real centre that hops or tunnels between like distortions shows their average, and one on another of the host's sites may differ.", "approximate_point_group": "C1", "shells": [{"nucleus": "⁴⁵Sc", "count": 1, "role": "the defect's own", "place_Å": "0.00 0.00 0.00", "from_the_nearest_atom_with_the_most_spin_Å": 2.19, "neighbours": "7 O at 2.05 to 2.33 Å", "spin_on_each_atom": {"HSE06": -0.009, "DD-PBE0": -0.009, "r²SCAN": -0.011, "PBEsol": -0.009}, "spin_in_its_sphere_in_HSE06": {"s": -0.001, "p": -0.002, "d": -0.009}, "isotropic_a_MHz": {"HSE06": -11.9, "DD-PBE0": -11.6, "r²SCAN": -13.5, "PBEsol": -8.13}, "core's_part_of_a_in_HSE06_MHz": 1.34, "axial_b_MHz": {"HSE06": -0.29, "DD-PBE0": -0.31, "r²SCAN": -0.29, "PBEsol": -0.23}, "principal_values_in_HSE06_MHz": [-12.5, -11.8, -11.4], "axis_of_b_in_HSE06": "0.67 0.64 -0.38", "quadrupole_coupling_eQVzz/h_MHz": {"HSE06": -12.4, "DD-PBE0": -12.3, "r²SCAN": -11.2, "PBEsol": -9.8}, "η_in_HSE06": 0.11}, {"nucleus": "¹⁷O", "count": 1, "role": "the one with the most spin in HSE06", "place_Å": "-1.31 1.58 0.78", "neighbours": "2 Hf at 2.14 to 2.23 Å and 1 Sc at 2.19 Å", "spin_on_each_atom": {"HSE06": 0.825, "DD-PBE0": 0.804, "r²SCAN": 0.681, "PBEsol": 0.49}, "spin_in_its_sphere_in_HSE06": {"s": 0.012, "p": 0.657}, "isotropic_a_MHz": {"HSE06": -44.4, "DD-PBE0": -42.0, "r²SCAN": -79.7, "PBEsol": -18.0}, "core's_part_of_a_in_HSE06_MHz": 103, "axial_b_MHz": {"HSE06": -122, "DD-PBE0": -119, "r²SCAN": -102, "PBEsol": -71.4}, "principal_values_in_HSE06_MHz": [-288, 77.8, 77.2], "axis_of_b_in_HSE06": "0.50 0.68 -0.53", "quadrupole_coupling_eQVzz/h_MHz": {"HSE06": -14.4, "DD-PBE0": -14.1, "r²SCAN": -11.7, "PBEsol": -7.62}, "η_in_HSE06": 0.09}, {"nucleus": "¹⁷O", "count": 1, "place_Å": "-1.66 0.77 3.33", "from_the_nearest_atom_with_the_most_spin_Å": 2.7, "neighbours": "3 Hf at 2.04 to 2.19 Å", "spin_on_each_atom": {"HSE06": 0.054, "DD-PBE0": 0.058, "r²SCAN": 0.072, "PBEsol": 0.077}, "spin_in_its_sphere_in_HSE06": {"s": 0.002, "p": 0.05}, "isotropic_a_MHz": {"HSE06": -10.8, "DD-PBE0": -10.3, "r²SCAN": -13.7, "PBEsol": -6.75}, "core's_part_of_a_in_HSE06_MHz": 8.08, "axial_b_MHz": {"HSE06": -9.67, "DD-PBE0": -10.2, "r²SCAN": -12.1, "PBEsol": -12.1}, "principal_values_in_HSE06_MHz": [-30.1, -1.35, -0.91], "axis_of_b_in_HSE06": "-0.19 0.07 0.98", "quadrupole_coupling_eQVzz/h_MHz": {"HSE06": -1.48, "DD-PBE0": -1.52, "r²SCAN": -1.57, "PBEsol": -1.39}, "η_in_HSE06": 0.95}, {"nucleus": "¹⁷O", "count": 1, "place_Å": "-1.76 4.12 -0.23", "from_the_nearest_atom_with_the_most_spin_Å": 2.77, "neighbours": "3 Hf at 2.03 to 2.16 Å", "spin_on_each_atom": {"HSE06": 0.05, "DD-PBE0": 0.054, "r²SCAN": 0.068, "PBEsol": 0.074}, "spin_in_its_sphere_in_HSE06": {"s": 0.001, "p": 0.046}, "isotropic_a_MHz": {"HSE06": -8.25, "DD-PBE0": -7.83, "r²SCAN": -11.4, "PBEsol": -4.85}, "core's_part_of_a_in_HSE06_MHz": 7.45, "axial_b_MHz": {"HSE06": -8.89, "DD-PBE0": -9.45, "r²SCAN": -11.5, "PBEsol": -11.7}, "principal_values_in_HSE06_MHz": [-26.0, 0.85, 0.44], "axis_of_b_in_HSE06": "-0.43 0.90 0.00", "quadrupole_coupling_eQVzz/h_MHz": {"HSE06": -1.19, "DD-PBE0": -1.22, "r²SCAN": -1.31, "PBEsol": -1.2}, "η_in_HSE06": 0.56}, {"nucleus": "¹⁷⁷Hf", "count": 1, "place_Å": "-3.07 2.75 0.50", "from_the_nearest_atom_with_the_most_spin_Å": 2.14, "neighbours": "7 O at 2.03 to 2.21 Å", "spin_on_each_atom": {"HSE06": -0.013, "DD-PBE0": -0.013, "r²SCAN": -0.014, "PBEsol": -0.01}, "spin_in_its_sphere_in_HSE06": {"s": -0.001, "p": -0.001, "d": -0.014}, "isotropic_a_MHz": {"HSE06": -18.9, "DD-PBE0": -18.4, "r²SCAN": -17.8, "PBEsol": -13.1}, "axial_b_MHz": {"HSE06": -0.8, "DD-PBE0": -0.76, "r²SCAN": -0.66, "PBEsol": -0.4}, "principal_values_in_HSE06_MHz": [-20.5, -18.7, -17.6], "axis_of_b_in_HSE06": "0.81 -0.58 -0.05"}, {"nucleus": "¹⁷O", "count": 1, "place_Å": "-1.81 -0.96 -0.20", "from_the_nearest_atom_with_the_most_spin_Å": 2.76, "neighbours": "2 Hf at 2.02 to 2.10 Å and 1 Sc at 2.05 Å", "spin_on_each_atom": {"HSE06": 0.032, "DD-PBE0": 0.036, "r²SCAN": 0.053, "PBEsol": 0.064}, "spin_in_its_sphere_in_HSE06": {"s": 0.001, "p": 0.029}, "isotropic_a_MHz": {"HSE06": -6.08, "DD-PBE0": -5.95, "r²SCAN": -9.42, "PBEsol": -5.14}, "core's_part_of_a_in_HSE06_MHz": 4.73, "axial_b_MHz": {"HSE06": -5.78, "DD-PBE0": -6.3, "r²SCAN": -8.86, "PBEsol": -9.82}, "principal_values_in_HSE06_MHz": [-17.6, -0.39, -0.22], "axis_of_b_in_HSE06": "-0.12 0.82 0.56", "quadrupole_coupling_eQVzz/h_MHz": {"HSE06": 0.7, "DD-PBE0": 0.73, "r²SCAN": 0.9, "PBEsol": 0.95}, "η_in_HSE06": 0.42}, {"nucleus": "¹⁷⁷Hf", "count": 1, "place_Å": "-0.46 2.30 2.71", "from_the_nearest_atom_with_the_most_spin_Å": 2.23, "neighbours": "7 O at 2.04 to 2.23 Å", "spin_on_each_atom": {"HSE06": -0.012, "DD-PBE0": -0.011, "r²SCAN": -0.012, "PBEsol": -0.009}, "spin_in_its_sphere_in_HSE06": {"p": -0.001, "d": -0.011}, "isotropic_a_MHz": {"HSE06": -14.5, "DD-PBE0": -14.1, "r²SCAN": -13.9, "PBEsol": -10.8}, "axial_b_MHz": {"HSE06": -0.68, "DD-PBE0": -0.65, "r²SCAN": -0.59, "PBEsol": -0.36}, "principal_values_in_HSE06_MHz": [-15.8, -14.2, -13.4], "axis_of_b_in_HSE06": "0.36 0.48 0.80"}, {"nucleus": "¹⁷O", "count": 1, "place_Å": "-0.82 0.80 -1.81", "from_the_nearest_atom_with_the_most_spin_Å": 2.75, "neighbours": "2 Hf at 2.02 to 2.03 Å and 1 Sc at 2.14 Å", "spin_on_each_atom": {"HSE06": 0.028, "DD-PBE0": 0.031, "r²SCAN": 0.05, "PBEsol": 0.062}, "spin_in_its_sphere_in_HSE06": {"s": 0.001, "p": 0.026}, "isotropic_a_MHz": {"HSE06": -3.66, "DD-PBE0": -3.54, "r²SCAN": -6.94, "PBEsol": -3.13}, "core's_part_of_a_in_HSE06_MHz": 4.19, "axial_b_MHz": {"HSE06": -5.14, "DD-PBE0": -5.62, "r²SCAN": -8.44, "PBEsol": -9.74}, "principal_values_in_HSE06_MHz": [-13.9, 1.63, 1.34], "axis_of_b_in_HSE06": "-0.28 0.58 0.77", "quadrupole_coupling_eQVzz/h_MHz": {"HSE06": 0.81, "DD-PBE0": 0.83, "r²SCAN": 1.02, "PBEsol": 1.05}, "η_in_HSE06": 0.44}], "agreement_between_methods": {"about": "Each is against HSE06. The overlap is 1 − Σ|s − s′|/Σ(|s| + |s′|) over all atoms, and is 1 where their spins are the same. The counts and the mean are over the shells above that have a principal value of 5 MHz or more in HSE06, and the mean is of the changes' sizes, in the principal value whose axis lies nearest to that of HSE06's largest. DD-PBE0 has nearly HSE06's share of exact exchange in this host, so their agreement is little test.", "DD-PBE0": {"overlap_of_the_atoms'_spins": 0.98, "shells_with_the_same_sign_of_a": "8 of 8", "same_strongest_shell": true, "mean_change_in_the_largest_principal_value_percent": 3}, "r²SCAN": {"overlap_of_the_atoms'_spins": 0.86, "shells_with_the_same_sign_of_a": "8 of 8", "same_strongest_shell": true, "mean_change_in_the_largest_principal_value_percent": 26}, "PBEsol": {"overlap_of_the_atoms'_spins": 0.67, "shells_with_the_same_sign_of_a": "8 of 8", "same_strongest_shell": true, "mean_change_in_the_largest_principal_value_percent": 31}}, "host_crystal": {"space_group": "P2_1/c", "primitive_cell_Å": ["5.1136 0.0000 -0.0068", "0.0000 5.1816 0.0000", "-0.8647 0.0000 5.2237"], "supercell_matrix": [[-1, 2, -1], [1, 2, 1], [2, -1, -1]], "nearest_image_Å": 12.4}, "run_times": ["a rough start in PBEsol or PBEsol+U, an HSE06 relaxation, and the couplings in HSE06 and then in the three other methods, in VASP (144 atoms): 6,179 s on 16 vCPUs (AMD EPYC)."]}